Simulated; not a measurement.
{"property": "migration barrier of a dopant or an impurity", "host": "SnO2", "host_structure": "rutile", "guest": "Be", "defect": "interstitial Be", "charge": 2, "unpaired_electrons": 0, "choice_of_charge": "Only this charge was tried. It needn't be the stable one at a given Fermi level.", "definition": "The highest point of the lowest path that was found on which the guest can travel without end in at least one direction, counted from the defect's lowest form (a form is a relaxed local minimum), at a fixed charge and spin. As for diffusion in equilibrium, the path needn't pass through that form, though a guest that starts there has to get out of it first. The guest may take a host atom's site while that atom stays beside it (within 3.3 Å for the lowest form, unless the path has a lower one, and about 4.7 Å on the way, or 0.3 Å more in the larger cell). It leaves out the energy to form the defect, and any trapping at others.", "method": "Plane-wave PAW DFT in our DFT code, on the host's r²SCAN lattice, with the supercell fixed and all atoms free. Forms were relaxed from many starts and joined by climbing-image elastic bands, in r²SCAN at 420 eV, in 72 sites with one mean-value k-point. The search then went on from its low forms and hops in 270 sites with one mean-value k-point. In all it took 51 relaxations and 25 bands in r²SCAN. r²SCAN's barrier is from single points on the deciding structures, at 520 eV with 2×2×2 k-points. HSE06's adds to each of those the change from r²SCAN to HSE06 in the 72-site cell, where both relaxed the forms and the bands. HSE06 had no search of its own. The barrier has no spin polarisation. Single points at 420 eV, with the searches' k-points, then tested the lowest form and the highest saddle against r²SCAN's triplet and, if that lay under 2.5 eV above, against a start with opposite spins. Warnings about magnetism can come from those. A charged cell has a uniform background, and no correction, which would nearly cancel in a barrier. There is no zero-point, thermal, spin–orbit or added dispersion term.", "known_errors": "Against measured barriers of interstitials, r²SCAN missed 13 in covalent semiconductors, mostly silicon, by 0.11 eV on average (at worst 0.75 too low); 5 of H, Li and He in TiO₂, SnO₂ and In₂O₃ by 0.42 eV on average (at worst 1.15 too low); and 10 loosely measured ones, most in nitrides, by 0.43 eV on average (at worst 1.15 too low). HSE06 did about as well. None was of a halogen or in HfO₂, ZrO₂ or Al₂O₃, and a measured barrier can include trapping or be along a harder direction. The search can miss a lower form or path. A second one, with other random starts and twice the effort, moved 3 of 97 barriers by over 0.1 eV. VASP, on the same structures, came within 0.02 eV of 18 r²SCAN barriers of closed-shell defects in hosts with a gap, on average, and 0.11 at worst.", "migration_barrier_eV": {"r2SCAN": 0.77, "HSE06": 0.78}, "r2SCAN_barrier_is_for_travel": "along [0 0 1]", "directions": {"about": "These are r²SCAN's as relaxed, and those by extent count from form A. Directions and planes are in the conventional cell, and stand for their equivalents, which together may span more dimensions than one path does. All but the lowest had a lighter search, and so are upper bounds.", "r2SCAN_barriers_by_extent_of_travel_eV": {"along [0 0 1]": 0.77, "in all three dimensions": 2.39}}, "path": {"about": "Structures and energies here are r²SCAN's as relaxed, before the final single points, and energies count from form A. A letter stands for all of a form's copies by symmetry, and a hop may be taken either way. Up to five of the lowest forms are listed, with those on the path. Other atoms than those named may lie well off their sites.", "forms": {"A": {"r2SCAN_energy_eV": 0.0, "is": "Be between the sites. Nearest to the guest are 4 O at 1.65 Å."}, "B": {"r2SCAN_energy_eV": 0.77, "is": "Be between the sites. Nearest to the guest are 4 O at 1.59 to 1.77 Å."}}, "hops": [{"hop": 1, "between": ["A", "A"], "largest_moves": "Be by 1.6 Å", "r2SCAN_energies_along_it_eV": [0.0, 0.45, 0.77, 0.61, 0.0], "is_the_highest": true}], "a_sequence_of_hops_that_repeats": [1], "at_the_highest_saddle": "Nearest to the guest are 3 O at 1.58 to 1.69 Å and 1 O at 1.91 Å."}, "r2SCAN_as_relaxed_by_sites_in_the_supercell_eV": {"72": 0.77, "270": 0.77, "72, for the larger cell's form and saddle": 0.77}, "structures": {"about": "The cells are the host's r²SCAN ones. The atoms are those within 4.5 Å of the guest, in Å from it, as r²SCAN relaxed them. The saddle needn't lie beside the lowest form.", "space_group": "P4_2/mnm (136)", "conventional_cell_ang": [[4.76, 0.0, 0.0], [0.0, 4.76, 0.0], [0.0, 0.0, 3.2]], "supercell_ang": [[14.28, 0.0, 0.0], [0.0, 14.28, 0.0], [0.0, 0.0, 16.002]], "lowest_form": ["Be 0.00 0.00 0.00", "O -1.25 0.79 0.73", "O -0.79 -1.25 -0.73", "O 0.79 1.25 -0.73", "O 1.25 -0.79 0.73", "Sn -0.01 2.54 0.85", "Sn -2.54 -0.01 -0.85", "Sn 0.01 -2.54 0.85", "Sn 2.54 0.01 -0.85", "O -1.50 0.92 -2.38", "O 0.92 1.50 2.38", "O 1.50 -0.92 -2.38", "O -0.92 -1.50 2.38", "Sn -2.37 -0.04 2.41", "Sn 0.04 -2.37 -2.41", "Sn -0.03 2.37 -2.41", "Sn 2.37 0.03 2.41", "O -3.29 -0.93 0.79", "O -0.92 3.29 -0.79", "O 3.29 0.92 0.79", "O 0.93 -3.29 -0.79", "O -3.86 1.49 -0.79", "O -1.49 -3.86 0.79", "O 1.49 3.86 0.79", "O 3.86 -1.49 -0.79", "O -0.97 3.31 2.43", "O -3.31 -0.97 -2.43", "O 0.97 -3.31 2.43", "O 3.31 0.97 -2.43", "O -1.43 0.90 3.98", "O 1.43 -0.90 3.98", "O -0.90 -1.43 -3.98", "O 0.90 1.43 -3.98"], "highest_saddle": ["Be 0.00 0.00 0.00", "O 1.05 -1.18 -0.11", "O -1.52 0.47 -0.11", "O 0.57 0.97 1.27", "O 0.58 1.01 -1.52", "Sn -0.32 2.38 -0.14", "O -1.13 -1.81 1.44", "Sn 2.25 -0.36 1.52", "O -1.15 -1.84 -1.69", "Sn 2.21 -0.35 -1.75", "Sn -0.26 -2.88 -0.12", "Sn -2.66 -0.41 1.50", "O 3.09 0.53 -0.12", "Sn -2.64 -0.41 -1.74", "O 1.22 -1.26 3.05", "O -1.68 0.53 3.06", "O -1.20 2.96 1.53", "Sn -0.24 1.98 3.08", "O -1.21 2.97 -1.79", "O 1.21 -1.26 -3.29", "O -1.67 0.53 -3.30", "O -3.53 -1.28 -0.12", "O 1.27 3.54 -0.12", "Sn -0.23 1.98 -3.32", "O 0.72 -3.66 1.48", "O 0.72 -3.66 -1.72", "Sn -0.23 -2.75 3.08", "O 3.60 -1.85 1.47", "Sn -0.23 -2.75 -3.32", "O 3.58 -1.84 -1.70", "O 3.05 0.60 3.09", "O -4.04 1.10 1.47"]}, "warnings_in_any_run_including_those_set_aside": {"cutoff_below_recommended": "The cutoff of 420 eV is below the recommended 500 eV.", "neb_end_point": "The last end point is at least 0.764 eV higher than another geometry on the same side of the energy maximum, so the barrier from this end point is underestimated.", "lost_moment": "An atom or the cell lost its initial magnetic moment."}, "run_times": ["a first look at one charge, with several r²SCAN relaxations side by side, in our DFT code (73 atoms): 133 s on 16 vCPUs (AMD EPYC).", "a stretch of the search, which is many r²SCAN relaxations and elastic bands, in our DFT code, 2 runs (73 to 271 atoms): 1,502 to 3,036 s each on 16 vCPUs (AMD EPYC).", "r²SCAN single point, in our DFT code, 2 runs (73 atoms): 13 to 18 s each on 16 vCPUs (AMD EPYC).", "r²SCAN single point, at the higher cutoff and on the finer mesh, in our DFT code, 2 runs (271 atoms): 326 to 349 s each on 16 vCPUs (AMD EPYC).", "relaxations in r²SCAN and then in HSE06, in our DFT code (73 atoms): 55 s on 16 vCPUs (AMD EPYC).", "elastic bands in r²SCAN and then in HSE06, with their ends' relaxations, in our DFT code (73 atoms): 208 s on 16 vCPUs (AMD EPYC).", "HSE06 single point, in our DFT code (73 atoms): 41 s on 16 vCPUs (AMD EPYC).", "r²SCAN single points that test a closed shell against spin-polarised states, in our DFT code, 3 runs (73 to 271 atoms): 36 to 758 s each on 16 vCPUs (AMD EPYC)."]}